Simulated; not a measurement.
{"subject": "Segregation of Cl in place of Mo to the coincidence interface of tetragonal MoSi2(110) with Ru(0001)", "series": ["Guests in place of Mo at the coincidence interface of tetragonal MoSi2(110) with Ru(0001), in which the guest changes", "Cl in place of Mo at the interfaces of MoSi2 (C11b), in which the other material or the faces that meet changes"], "method": "Plane-wave PAW r²SCAN, at a cutoff of 450 eV, with no spin–orbit coupling, zero-point energy or entropy. The periodic cell has 202 sites and one guest for every 1.24 nm² of the interface, 11.9 Å from its images. Its size is fixed, and its second interface, whose atoms are held, is 13.5 Å away across the MoSi2. The learned potential PET-MAD proposed forms at the interface from 66 starts. r²SCAN relaxed 6 of those forms, mostly the likeliest to be lowest. The perfect crystal, in a cell of 81 sites, was searched likewise. Throughout, the perfect crystal included, the guest replaces one Mo atom. It may prefer another sort of site, which isn't compared here. A guest beside a vacancy wasn't tried, and a large one may lie lower there. Nor was it tried on the sites of the Ru or inside that, where it may lie lower. Relaxations ran to 0.015 eV/Å, looser than the program's default, on 4 k-points with a Gaussian smearing of 0.25 eV. Each energy is a single point on 21 k-points, at a smearing of 0.15 eV, with a search for lower electronic states, extrapolated to no smearing. In those the program solves a few k-points and interpolates to the rest, which isn't its default, and the search's trials take a coarser mesh. The other cells' meshes are about as dense. The other methods are such single points on r²SCAN's lowest structures, scaled to their own volume of MoSi2: PBEsol (390 eV, lengths × 0.9978) and RPBE (390 eV, lengths × 1.0101). Neighbours are an element's atoms up to 1.25 times as far as its nearest. A segregation energy is a form's energy less that of the guest's lowest form in the perfect crystal, so a negative one means that the interface binds it. The perfect crystal's lowest form was also relaxed in r²SCAN in a cell of 432 sites. That changes its lowest energy by -0.06 eV in r²SCAN, -0.04 eV in PBEsol and -0.05 eV in RPBE, and the segregation energies count from there. Whether the guest would dissolve or precipitate isn't tested.", "known_errors": "In our tests on 6 cases at interfaces, twice the area moved the lowest segregation energy by 0.04 eV on average (8% of the mean size, and at most 0.11 eV), and the change in the work of separation by 0.07 eV on average (8% of the mean size, and at most 0.18 eV). Harder searches on other potentials found a form over 0.05 eV lower, in the bulk or at the interface, in none of 20 random cases, and on the faces in 4 of 20. None of those tests had a compound wire or SiO2. In MoSi2 and WSi2 a defect's energy can converge slowly with the cell's size. So a weak binding's sign may differ at a lower coverage. ", "lab_check": "Too few measurements could be compared to pass or fail our segregation energies at interfaces. Against the only one, a loosely measured enthalpy at Al's interface with Al₂O₃, r²SCAN bound the guest too weakly, by 57% of the measured size.", "clean_interface": {"method": "r²SCAN", "surface_cells_of_wire_and_partner": [7, 19], "angle_between_their_shortest_lattice_vectors_deg": 4.2, "wire_strain_percent": 0, "partner_principal_strains_percent": [1.6, 1.3], "wire_thickness_A": 13.5, "partner_thickness_A": 8.6, "wire_atoms_in_a_full_layer": 21, "wire_atoms_added_at_the_interface": 0, "wires_outer_layers": [{"atoms": 21, "spacing_from_the_partners_first_layer_A": 2.22}], "pairs_across_the_interface": {"Mo-Ru": {"shortest_A": 2.49, "within_3.6_A": {"pairs_per_nm2": 21.8, "mean_A": 2.98}}, "Si-Ru": {"shortest_A": 2.32, "within_3.08_A": {"pairs_per_nm2": 26.6, "mean_A": 2.64}}}, "work_of_separation_J_m2": 4.24, "work_of_parting_one_layer_within_the_wire_J_m2": 3.73, "found_by": "learned potentials' searches over translations and the number of the wire's formula units, with the lowest forms relaxed in r²SCAN. The orientation and termination were chosen, and the interface was kept sharp."}, "in_the_perfect_crystal": [{"form": "in place of Mo", "r²SCAN": {"site_without_the_guest": {"neighbours": "10 Si at a mean 2.60 Å and 4 Mo at a mean 3.20 Å", "Voronoi_volume_A3": 13.3}, "guest_off_that_site_A": 0.9, "guest_to_neighbours_A": {"Si": [2.08, 2.46, 2.46, 2.46, 2.46]}, "guest_Voronoi_volume_A3": 14.3, "largest_move_of_the_host_A": 0.36, "guest_Bader_charge_e": -1.06}}], "at_the_interface": [{"form": "in place of Mo, 1.0 Å from the plane", "such_places_per_nm2": 0.81, "r²SCAN": {"site_without_the_guest": {"neighbours": "2 Ru at a mean 2.77 Å, 8 Si at a mean 2.62 Å and 2 Mo at a mean 3.19 Å", "Voronoi_volume_A3": 13.7}, "guest_off_that_site_A": 0.86, "guest_to_neighbours_A": {"Ru": [2.29], "Si": [2.3, 2.49, 2.67]}, "guest_Voronoi_volume_A3": 15.8, "largest_move_of_the_host_A": 0.59, "guest_Bader_charge_e": -0.78, "segregation_energy_eV": -3.2}}, {"form": "in place of Mo, 1.3 Å from the plane", "such_places_per_nm2": 0.81, "r²SCAN": {"site_without_the_guest": {"neighbours": "2 Ru at a mean 2.78 Å, 8 Si at a mean 2.61 Å and 2 Mo at a mean 3.19 Å", "Voronoi_volume_A3": 13.6}, "guest_off_that_site_A": 0.87, "guest_to_neighbours_A": {"Si": [2.38, 2.67, 2.7, 2.79, 2.92], "Ru": [2.51], "Mo": [2.65]}, "guest_Voronoi_volume_A3": 16.4, "largest_move_of_the_host_A": 0.68, "guest_Bader_charge_e": -0.76, "segregation_energy_eV": -3.14}}, {"form": "in place of Mo, 1.0 Å from the plane (the roomiest site)", "such_places_per_nm2": 0.81, "r²SCAN": {"site_without_the_guest": {"neighbours": "3 Ru at a mean 2.87 Å, 8 Si at a mean 2.62 Å and 2 Mo at a mean 3.18 Å", "Voronoi_volume_A3": 13.7}, "guest_off_that_site_A": 0.87, "guest_to_neighbours_A": {"Ru": [2.28], "Si": [2.31, 2.44, 2.66, 2.74]}, "guest_Voronoi_volume_A3": 15.7, "largest_move_of_the_host_A": 0.54, "guest_Bader_charge_e": -0.8, "segregation_energy_eV": -3.07}}, {"form": "in place of Mo, 0.9 Å from the plane", "such_places_per_nm2": 0.81, "r²SCAN": {"site_without_the_guest": {"neighbours": "8 Si at a mean 2.60 Å, 3 Ru at a mean 2.84 Å and 2 Mo at a mean 3.17 Å", "Voronoi_volume_A3": 13.5}, "guest_off_that_site_A": 0.98, "guest_to_neighbours_A": {"Si": [2.25, 2.25, 2.69], "Ru": [2.27]}, "guest_Voronoi_volume_A3": 15.1, "largest_move_of_the_host_A": 0.54, "guest_Bader_charge_e": -0.9, "segregation_energy_eV": -2.11}}, {"form": "in place of Mo, 0.9 Å from the plane", "such_places_per_nm2": 0.81, "r²SCAN": {"site_without_the_guest": {"neighbours": "8 Si at a mean 2.61 Å, 3 Ru at a mean 2.82 Å and 2 Mo at a mean 3.17 Å", "Voronoi_volume_A3": 13.6}, "guest_off_that_site_A": 0.95, "guest_to_neighbours_A": {"Si": [2.21, 2.35, 2.66, 2.76], "Ru": [2.26]}, "guest_Voronoi_volume_A3": 15.2, "largest_move_of_the_host_A": 0.54, "guest_Bader_charge_e": -0.88, "segregation_energy_eV": -2.04}}, {"form": "in place of Mo, 0.4 Å from the plane (the tightest site)", "such_places_per_nm2": 0.81, "r²SCAN": {"site_without_the_guest": {"neighbours": "8 Si at a mean 2.58 Å, 3 Ru at a mean 2.81 Å and 2 Mo at a mean 3.16 Å", "Voronoi_volume_A3": 13.2}, "guest_off_that_site_A": 0.79, "guest_to_neighbours_A": {"Ru": [2.28, 2.29, 2.3], "Si": [2.8, 2.82, 2.83, 2.88, 2.89, 2.9, 3.17, 3.24]}, "guest_Voronoi_volume_A3": 14.6, "largest_move_of_the_host_A": 0.29, "guest_Bader_charge_e": -0.57, "segregation_energy_eV": -2.0}}], "lowest_form": {"segregation_energy_eV": {"r²SCAN": -3.2, "PBEsol": -2.86, "RPBE": -2.83}, "agreement": "The methods agree on the sign. In r²SCAN, PBEsol and RPBE the interface binds the guest. They span 0.37 eV, or 12% of the largest."}, "cohesion": {"method": "The cell is parted between its two materials by 13 Å of vacuum, with a dipole correction, and relaxed. The change in the work of separation is the guest's energy on the faces less that in its lowest form at the interface (Rice and Wang's measure), so a positive one strengthens it and a negative one embrittles it. This is ideal brittle parting, with no plasticity, and it matters only as far as the guest gathers there. r²SCAN relaxed 3 forms on the faces, all but one from the potential. The two materials stay joined at the cell's second interface.", "lab_check": "This sort missed its lab check, of the sign of a guest's effect on adhesion. With the guest in the lowest form that counted on either face, r²SCAN (in some cases r²SCAN+rVV10) had the right sign in 12 of 13 cases where it lowers a measured adhesion, and in 6 of 11 where it raises one (3 of 11 before we found values on oxides' faces unsound, and stopped counting them). With the guest kept on the wire's face those were 9 of 13 and 9 of 11. Most of the measurements are loose, and a bare face can be far more reactive than a real one.", "with_the_guest_on_the_face_of_the_wire": {"form": "1.9 Å beyond the outermost plane of the face of MoSi2, with one Mo site left empty 3.3 Å away", "r²SCAN": {"site_without_the_guest": {"neighbours": "8 Si at a mean 2.59 Å and 2 Mo at a mean 3.15 Å"}, "guest_off_that_site_A": 3.32, "guest_to_neighbours_A": {"Si": [2.28, 2.8], "Mo": [2.73]}, "largest_move_of_the_host_A": 0.33, "guest_Bader_charge_e": -0.7, "change_in_work_function_eV": 0.19, "segregation_energy_eV": -6.84}, "change_in_work_of_separation_eV_per_guest": {"r²SCAN": -3.64, "PBEsol": -3.46, "RPBE": -3.63}, "at_this_coverage": {"r²SCAN": {"J_m2": -0.47, "percent_of_the_clean_work": -11.1}}, "agreement": "The methods agree on the sign. In r²SCAN, PBEsol and RPBE it lowers the work of this parting, which isn't the easiest. They span 0.18 eV, or 5% of the largest."}, "with_the_guest_on_the_face_of_the_other_material": {"form": "1.9 Å beyond the outermost plane of the face of Ru, with one Mo site left empty on the other face", "r²SCAN": {"site_without_the_guest": {"neighbours": "8 Si at a mean 2.59 Å and 2 Mo at a mean 3.15 Å"}, "guest_to_neighbours_A": {"Ru": [2.48, 2.49, 2.49]}, "largest_move_of_the_host_A": 0.08, "guest_Bader_charge_e": -0.5, "change_in_work_function_eV": -0.01, "segregation_energy_eV": -7.6}, "change_in_work_of_separation_eV_per_guest": {"r²SCAN": -4.4, "PBEsol": -4.21, "RPBE": -4.17}, "at_this_coverage": {"r²SCAN": {"J_m2": -0.57, "percent_of_the_clean_work": -13.4}}, "agreement": "The methods agree on the sign. In r²SCAN, PBEsol and RPBE it lowers the work of separation of the interface. They span 0.23 eV, or 5% of the largest."}, "notes_on_the_results": {"doubts": ["The clean MoSi2 parts more easily within itself, so this isn't where the joint would break, and its own atoms may also gain by staying on the other face."]}}, "structure": {"about": "The lowest form at the interface, relaxed in r²SCAN, in Å, from the guest outwards. The interface is normal to z.", "cell": [[11.283, 3.918, 0.0], [2.226, 11.755, 0.0], [-0.141, 0.486, 22.089]], "atoms": "Cl 0.00 0.00 0.00; Ru -0.16 -0.20 2.27; Si -0.30 2.28 0.06; Si 2.29 0.96 0.24; Si 0.76 0.00 -2.56; Si -2.76 0.84 -0.21; Si 2.08 -2.03 -0.02; Si -1.43 -1.26 -2.42; Mo -1.50 1.33 -2.48; Si -0.30 -3.21 -0.01; Ru 1.32 2.09 2.17; Ru 2.52 -0.46 2.13; Si -2.80 -1.88 0.03; Ru -1.42 2.30 2.15; Ru 1.02 -2.67 2.04; Ru -2.92 -0.06 1.96; Si 0.76 2.61 -2.37; Mo 0.79 -2.59 -2.40; Ru -1.69 -2.54 1.95; Mo 1.92 3.36 -0.21; Si 3.02 -1.27 -2.36; Mo 3.02 1.31 -2.39; Mo -2.60 3.28 -0.23; Mo 4.18 -0.61 -0.17; Si -3.75 0.03 -2.42; Ru -0.07 1.40 4.26; Ru 1.13 -1.14 4.23; Ru -1.64 -0.91 4.20; Si -0.43 4.71 -0.24; Mo -0.35 -0.65 -4.71; Si 4.26 2.11 -0.34; Si -1.45 -3.88 -2.36; Si -1.51 3.94 -2.45; Ru 4.08 1.81 2.05; Mo 1.94 -4.52 -0.18; Mo -4.89 -0.58 -0.23; Ru 0.23 4.55 2.05; Ru 3.72 -2.82 1.95; Mo -3.68 -2.57 -2.35; Si -0.36 1.96 -4.69; Ru 2.67 1.18 4.20; Si 1.93 0.67 -4.70; Si -3.76 2.64 -2.41; Ru -4.02 2.51 2.14; Mo -2.55 -4.56 -0.18; Ru -2.79 1.52 4.18; Ru -0.49 -4.95 1.99; Ru -0.39 -3.36 4.20; Si -2.60 0.66 -4.68; Si 1.91 -1.96 -4.66; Ru -4.43 -2.30 2.08; Si 4.28 -3.34 -0.24; Si 3.04 -3.89 -2.41; Si 3.03 3.95 -2.42; Ru 2.92 4.35 2.14; Si -2.61 -1.96 -4.65; Si -0.33 -3.25 -4.66; Si 0.81 -5.19 -2.40; Ru 1.49 3.67 4.24; Si 5.30 0.02 -2.39; Mo 0.78 5.25 -2.42; Ru -1.21 3.87 4.20; Si -4.86 -3.29 -0.06; Ru 3.90 -1.30 4.23; Ru 2.33 -3.58 4.19; Mo 1.90 3.27 -4.67; Ru -4.34 -0.68 4.22; Ru -3.12 -3.12 4.20; Si 1.95 5.86 -0.17; Ru -3.31 -4.75 2.23; Si 4.18 4.63 0.02; Mo -2.62 3.27 -4.68; Mo 4.17 -0.64 -4.66; Ru -0.18 -0.18 6.32; Si 5.32 2.66 -2.47; Si 4.14 1.96 -4.67; Si -0.34 4.59 -4.68; Ru 2.57 -0.42 6.23; Mo -4.86 -0.65 -4.68; Ru 1.38 2.11 6.30; Mo 1.91 -4.55 -4.67; Si -3.70 -5.19 -2.38; Ru -1.38 2.29 6.29; Ru 4.20 3.43 4.20; Ru 1.02 -2.67 6.29; Ru 5.41 1.00 4.19; Ru -2.91 0.00 6.33; Si 0.77 -0.01 -6.94; Ru -1.70 -2.45 6.32; Mo -2.60 -4.56 -4.66; Si 4.19 -3.24 -4.65; Ru -4.02 4.11 4.20; Mo -1.49 1.30 -6.93; Si -1.46 -1.31 -6.94; Ru -1.92 -5.63 4.19; Ru 5.62 4.17 2.15; Mo 0.79 -2.62 -6.93; Si -4.84 -3.25 -4.65; Si 0.79 2.61 -6.95; Si -4.83 -5.80 0.04; Mo 3.04 1.30 -6.93; Si 3.05 -1.31 -6.92; Si 1.88 5.88 -4.67; Si 4.16 4.59 -4.67; Ru 4.11 1.89 6.33; Ru -5.93 -4.55 2.17; Ru 0.19 4.57 6.32; Mo 5.27 5.25 -2.45; Ru -4.06 2.52 6.22; Ru 3.73 -2.88 6.31; Ru 3.01 5.93 4.22; Si -3.75 -0.01 -6.94; Ru -0.50 -4.93 6.30; Ru -4.44 -2.24 6.29; Si -1.50 3.90 -6.94; Si -1.48 -3.94 -6.93; Ru 4.48 6.51 2.21; Ru 2.92 4.35 6.32; Ru -2.52 4.72 6.32; Mo -3.73 -2.62 -6.92; Si -3.74 2.61 -6.93; Ru -4.70 -5.44 4.29; Ru -3.26 -4.71 6.24; Ru 1.17 -1.04 8.35; Si 3.01 3.90 -6.94; Ru -0.01 1.41 8.40; Si 3.03 -3.93 -6.93; Ru -1.55 -0.84 8.42; Si 6.32 5.88 -0.02; Mo 0.77 5.21 -6.93; Si 5.28 -0.02 -6.93; Si 0.80 -5.23 -6.93; Ru 2.64 1.12 8.28; Ru -4.80 -7.05 2.14; Si -4.86 -5.87 -4.67; Ru -2.83 1.64 8.36; Ru -0.42 -3.35 8.40; Si 5.30 2.61 -6.94; Mo -5.97 -6.48 -2.41; Ru 5.77 5.70 4.26; Mo -0.34 -0.68 -9.18; Ru 3.92 -1.30 8.38; Ru 1.53 3.63 8.50; Ru 5.62 4.12 6.31; Si -0.37 1.92 -9.20; Si -3.71 -5.23 -6.93; Ru -1.17 3.82 8.56; Si 1.92 0.64 -9.23; Ru 2.28 -3.56 8.47; Ru -4.34 -0.60 8.42; Ru -3.11 -3.17 8.38; Si -2.61 0.63 -9.20; Si 1.91 -1.99 -9.20; Si -2.64 -2.00 -9.15; Si -0.35 -3.29 -9.19; Ru -5.99 -4.45 6.33; Si 6.39 5.88 -4.67; Mo 1.91 3.23 -9.19; Mo -2.62 3.22 -9.18; Mo 4.16 -0.67 -9.17; Ru -3.96 4.16 8.37; Mo 5.28 5.22 -6.93; Ru -1.98 -5.52 8.29; Ru 4.44 6.62 6.32; Ru 4.25 3.58 8.57; Si -0.35 4.54 -9.19; Si 4.16 1.93 -9.20; Mo -4.88 -0.67 -9.19; Mo 1.91 -4.60 -9.19; Si 0.66 0.41 10.54; Mo -2.59 -4.61 -9.17; Si 4.19 -3.28 -9.16; Ru -5.87 -2.84 8.51; Ru 2.98 5.95 8.53; Si -4.85 -3.29 -9.17; Si 2.87 -0.82 10.51; Mo 0.62 -2.17 10.69; Mo -1.63 1.71 10.68; Si -1.66 -0.88 10.82; Ru -4.74 -5.41 8.35; Si 0.59 3.00 10.61; Si 1.88 5.84 -9.21; Si 4.15 4.55 -9.22; Mo 2.93 1.78 10.66; Si -1.66 -3.48 10.53; Mo -5.98 -6.54 -6.92; Si -3.89 0.47 10.55; Mo -3.87 -2.18 10.71; Si -3.90 3.00 10.50; Si 0.62 -4.69 10.62; Ru 5.84 5.74 8.27; Si 2.97 -3.45 10.73; Si -1.71 4.45 10.73; Si 2.87 4.36 10.54; Si 5.19 0.33 10.73; Si -4.85 -5.91 -9.19; Mo 0.62 5.61 10.67; Si -3.81 -4.76 10.50; Si 5.24 2.99 10.63; Si 6.39 5.85 -9.22; Mo 5.08 5.70 10.67; Mo -6.12 -6.08 10.73"}, "run_times": ["relaxations with the learned potential PET-MAD, which propose the guest's sites, 3 runs (81 to 202 atoms): 62 to 467 s each on 16 vCPUs (AMD EPYC, Intel Xeon).", "r²SCAN relaxation, 4 runs (81 atoms): 65 to 327 s each on 8 vCPUs (AMD EPYC, Intel Xeon).", "r²SCAN single point, with a search for lower electronic states, in the DFT code, 4 runs (81 atoms): 213 to 727 s each on 8 vCPUs (AMD EPYC, Intel Xeon).", "PBEsol stresses of the perfect crystal, for its lattice, in the DFT code (3 atoms): 20 s on 16 vCPUs (AMD EPYC).", "PBEsol single point, with a search for lower electronic states, in the DFT code, 4 runs (81 atoms): 126 to 206 s each on 8 vCPUs (AMD EPYC, Intel Xeon).", "RPBE stresses of the perfect crystal, for its lattice, in the DFT code (3 atoms): 19 s on 16 vCPUs (AMD EPYC).", "RPBE single point, with a search for lower electronic states, in the DFT code, 4 runs (81 atoms): 143 to 214 s each on 8 vCPUs (AMD EPYC, Intel Xeon).", "r²SCAN relaxation, 15 runs (202 atoms): 232 to 778 s each on 16 vCPUs (AMD EPYC, Intel Xeon).", "r²SCAN single point, with a search for lower electronic states, in the DFT code, 2 runs (202 atoms): 53 to 83 s each on one H200.", "r²SCAN single point, with a search for lower electronic states, in the DFT code, 6 runs (202 atoms): 835 to 2,638 s each on 16 vCPUs (AMD EPYC, Intel Xeon).", "PBEsol single point, with a search for lower electronic states, in the DFT code, 2 runs (202 atoms): 770 to 1,084 s each on 16 vCPUs (Intel Xeon).", "PBEsol single point, with a search for lower electronic states, in the DFT code (202 atoms): 27 s on one H200.", "RPBE single point, with a search for lower electronic states, in the DFT code (202 atoms): 1,366 s on 16 vCPUs (Intel Xeon).", "RPBE single point, with a search for lower electronic states, in the DFT code (202 atoms): 26 s on one H200.", "r²SCAN relaxation (202 atoms): 16 s on one H200.", "r²SCAN relaxation, 2 runs (202 to 432 atoms): 18 to 29 s each on one H100.", "r²SCAN single point, with a search for lower electronic states, in the DFT code (202 atoms): 2,105 s on 32 vCPUs (Intel Xeon).", "r²SCAN single point, with a search for lower electronic states, in the DFT code, 3 runs (202 to 432 atoms): 69 to 89 s each on one H100.", "PBEsol single point, with a search for lower electronic states, in the DFT code, 4 runs (202 to 432 atoms): 23 to 42 s each on one H100.", "RPBE single point, with a search for lower electronic states, in the DFT code, 4 runs (202 to 432 atoms): 29 to 42 s each on one H100.", "RPBE single point, with a search for lower electronic states, in the DFT code, in which at least one calculation stopped for want of memory: 113 s on 16 vCPUs (AMD EPYC).", "RPBE single point, with a search for lower electronic states, in the DFT code (202 atoms): 1,048 s on 32 vCPUs (Intel Xeon).", "rev-vdW-DF2 stresses of the perfect crystal, for its lattice, in the DFT code (3 atoms): 36 s on 16 vCPUs (Intel Xeon).", "rev-vdW-DF2 single point, with a search for lower electronic states, in the DFT code, 2 runs (81 atoms): 119 to 146 s each on 8 vCPUs (AMD EPYC).", "rev-vdW-DF2 single point, with a search for lower electronic states, in the DFT code, 2 runs (432 atoms): 34 to 37 s each on one H100."]}